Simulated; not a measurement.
{"formula": "Y6Au5Sn", "space_group": "Cmmm", "property": "Mössbauer parameters", "of": {"nucleus": "119Sn"}, "method": {"name": "r²SCAN", "program": "dft", "known_error": "In our tests its isomer shifts missed 27 measured ones by 0.12 mm/s on average, and its splittings were typically a quarter off, and too large for tin(II)."}, "notes": ["The parameters are for atoms at rest. Velocities are for the γ ray of 23.87 keV. The splitting has the sign of eQVzz, for the excited level's tabulated quadrupole moment Q of −132 mb (Stone, IAEA, INDC(NDS)-0833, 2021).", "The isomer shift is against CaSnO₃ or SnO₂, from the density at the nucleus by a straight line that is fitted to the measured shifts of 27 sites. How well it ranks similar crystals hasn't been tested.", "Spin–orbit coupling is left out, which can move the gradients at and beside Au and Sn. In our tests it moved some heavy elements' by next to nothing, and Bi's in Bi₂Se₃ by over half."], "values": {"sites": {"Sn": {"isomer_shift_mm_per_s": 1.95, "quadrupole_splitting_mm_per_s": 0.27, "Vzz_1e21_V_per_m2": -3.25, "asymmetry": 0.25, "Vzz_axis": "along c"}}}, "structure": {"cell": {"a": 5.1, "b": 15.34, "c": 7.268}, "sites": [["Y", "4k", 0, 0, 0.2412], ["Y", "8n", 0, 0.3295, 0.2457], ["Au", "2b", 0.5, 0, 0], ["Au", "4i", 0, 0.1659, 0], ["Au", "4j", 0, 0.1636, 0.5], ["Sn", "2c", 0.5, 0, 0.5]], "relaxed_in": "r²SCAN", "starting_structure": "a calculated one from the Alexandria database"}, "ground_state": {"method": "r²SCAN", "program": "dft", "energy_above_hull_meV_per_atom": 65, "magnetic_order": "none"}, "notes_on_the_results": {"notes": ["At Sn, a coarser mesh of k-points changes the quadrupole splitting by 0.03 mm/s.", "By Löwdin's projections, Sn's valence shell holds 1.40 s and 3.40 p electrons, of which the p orbital along the axis of Vzz holds 1.13 electrons, and the two across it 1.13 each on average. These counts move charge from anions to cations, so they compare only between sites with like neighbours, and to about 0.03 electron. In our tests an imbalance of under 0.2 electron followed the gradient poorly. In a few test crystals an s electron was worth about +3.6 mm/s of shift, and a p electron −0.4."]}, "run_times": {"this_property": ["r²SCAN single point with electric field gradients, 2 runs (12 atoms): 14 s (320 k-points) and 20 s (648 k-points) on 16 vCPUs.", "r²SCAN single point (12 atoms, 320 k-points): 26 s on 16 vCPUs (Intel Xeon).", "Together these used 16 vCPU-minutes."]}}